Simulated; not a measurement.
{"formula": "MgAu14Ge", "space_group": "Amm2", "property": "electric field gradients and quadrupole couplings", "method": {"name": "r²SCAN", "program": "dft", "known_error": "In our tests on 74 crystals, 83 quadrupole couplings of various elements lay typically 10% from the measured ones, and within 25% four times in five, though small ones can be far off."}, "notes": ["Spin–orbit coupling is left out, which can move the gradients at and beside Au. In our tests it moved some heavy elements' by next to nothing, and Bi's in Bi₂Se₃ by over half."], "caution": "Some of these results are doubtful; see the notes after them.", "values": {"sites": null}, "structure": {"cell": {"a": 9.518, "b": 5.863, "c": 10.05}, "sites": [["Mg", "2a", 0, 0, 0], ["Au", "2b", 0.5, 0, 0.005], ["Au", "2b", 0.5, 0, 0.5052], ["Au", "4c", 0.2462, 0, 0.1703], ["Au", "4c", 0.2536, 0, 0.674], ["Au", "4d", 0, 0.2465, 0.746], ["Au", "4e", 0.5, 0.2472, 0.2566], ["Au", "8f", 0.2429, 0.2506, 0.4238], ["Ge", "2a", 0, 0, 0.4923]], "relaxed_in": "r²SCAN", "starting_structure": "a calculated one from the Alexandria database"}, "ground_state": {"method": "r²SCAN", "program": "dft", "energy_above_hull_meV_per_atom": 57, "magnetic_order": "none"}, "notes_on_the_results": {"notes": ["The gradients are for atoms at rest. Vzz is the tensor's principal value of largest size, in 10²¹ V/m², and η its asymmetry. C_Q is the size of eQVzz/h, for ¹⁹⁷Au, which has spin 3/2 and Q = +547 mb (Stone, IAEA, INDC(NDS)-0833, 2021). A site's number counts its element's sites in the structure's order. None is given as a value, since a gradient at Au didn't settle.", "The gradient at Au1 didn't settle, since its Vzz of about +2.88 changes by 0.87 on a coarser mesh of k-points.", "The gradient at Au2 didn't settle, since its Vzz of about +3.48 changes by 1.26 on a coarser mesh of k-points.", "At Au3, Vzz = +4.81 towards a neighbouring Mg and η = 0.04, so ¹⁹⁷Au has C_Q = 63.7 MHz and its NQR line at 31.8 MHz. A coarser mesh of k-points changes it by 10%.", "At Au4, Vzz = +5.84 towards a neighbouring Ge and η = 0.42, so ¹⁹⁷Au has C_Q = 77.2 MHz and its NQR line at 39.7 MHz. A coarser mesh of k-points changes it by 7%.", "At Au5, Vzz = +12.6 along c and η = 0.63, so ¹⁹⁷Au has C_Q = 167 MHz and its NQR line at 88.7 MHz.", "At Au6, Vzz = +4.12 along a and η = 0.64, so ¹⁹⁷Au has C_Q = 54.4 MHz and its NQR line at 29.0 MHz. A coarser mesh of k-points changes it by 24%.", "At Au7, Vzz = +6.81 at 35° to its shortest bond (to Ge) and η = 0.46, so ¹⁹⁷Au has C_Q = 90.1 MHz and its NQR line at 46.6 MHz. A coarser mesh of k-points changes it by 7%.", "By Löwdin's projections, Au4's d orbitals hold 9.77 electrons, and dxy + dx²−y² − (dxz + dyz)/2 − dz² is +0.01, with z along the axis of Vzz; Au5's d orbitals hold 9.75 electrons, and dxy + dx²−y² − (dxz + dyz)/2 − dz² is +0.02, with z along the axis of Vzz; Au7's d orbitals hold 9.76 electrons, and dxy + dx²−y² − (dxz + dyz)/2 − dz² is +0.01, with z along the axis of Vzz. These counts move charge from anions to cations, so they compare only between sites with like neighbours, and to about 0.03 electron. A positive imbalance makes Vzz more positive, but uneven p orbitals, which aren't counted, often outweigh it.", "Vzz at other sites: Mg −0.63, Ge −6.68.", "At another element's site that isn't called unsure, a coarser mesh of k-points may change the gradient by up to a quarter, or by 0.04 × 10²¹ V/m² where it is small."]}, "run_times": {"this_property": ["r²SCAN single point with electric field gradients, 2 runs (16 atoms, 800 eV cutoff): 90 s (336 k-points) and 3.0 min (847 k-points) on 16 vCPUs (Intel Xeon).", "r²SCAN single point (16 atoms, 864 k-points): 2.5 min on 16 vCPUs (Intel Xeon).", "Together these used 1.9 vCPU-hours."]}}